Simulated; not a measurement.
{"formula": "C10H18CaO5", "space_group": "P-1", "property": "band gap under pressure", "method": {"name": "r²SCAN+rVV10, from cells of slightly less and more volume with the shape and atoms relaxed, at 0 K", "program": "dft", "known_error": "In our tests of r²SCAN on nine mostly stiff crystals without moments, the gap's dE/d ln V was on average 1.0 eV from the measured one and its dE/dP 7 meV per GPa, though a soft crystal's error per GPa can be many times that."}, "notes": ["The remaining notes are on the crystal's structure and ground state.", "The gap in r²SCAN+rVV10 is typically 20 to 30% too narrow, by our tests."], "caution": "Some of these results are doubtful; see the notes after them.", "structure": {"cell": {"a": 5.872, "b": 6.712, "c": 15.573, "alpha": 71.84, "beta": 85.34, "gamma": 81.05}, "sites": [["Ca", "2i", 0.0998, 0.2734, 0.4488], ["H", "2i", -0.0437, 0.858, 0.2069], ["H", "2i", 0.0324, 0.759, 0.8929], ["H", "2i", -0.0077, 0.8116, 0.049], ["H", "2i", 0.0743, 0.7113, 0.7356], ["H", "2i", 0.2036, 0.5154, 0.9378], ["H", "2i", 0.1394, 0.618, 0.2493], ["H", "2i", 0.166, 0.569, 0.0937], ["H", "2i", 0.2379, 0.4653, 0.7813], ["H", "2i", 0.2368, 1.0496, 0.2554], ["H", "2i", 0.3165, 0.9425, 0.9411], ["H", "2i", 0.3617, 0.8879, 0.7862], ["H", "2i", 0.2743, 0.9981, 0.0963], ["H", "2i", 0.4206, 0.8096, 0.2929], ["H", "2i", 0.3688, 0.374, 0.5691], ["H", "2i", 0.5297, 0.643, 0.8305], ["H", "2i", 0.4885, 0.699, 0.9856], ["H", "2i", 0.4511, 0.7565, 0.1393], ["H", "2i", 0.4681, 0.7042, 0.5014], ["C", "2i", 0.1226, 0.8265, 0.3753], ["C", "2i", 0.2116, 0.6851, 0.9064], ["C", "2i", 0.1375, 0.7883, 0.218], ["C", "2i", 0.172, 0.7388, 0.062], ["C", "2i", 0.2511, 0.6345, 0.7513], ["C", "2i", 0.2391, 0.8785, 0.2827], ["C", "2i", 0.309, 0.7728, 0.9726], ["C", "2i", 0.3515, 0.7189, 0.8176], ["C", "2i", 0.2704, 0.8278, 0.1275], ["C", "2i", 0.3881, 0.6575, 0.6628], ["O", "2i", 0.0906, 0.6378, 0.4158], ["O", "2i", 0.0587, 0.9705, 0.4121], ["O", "2i", 0.2865, 0.6279, 0.5988], ["O", "2i", 0.4053, 0.2572, 0.5434], ["O", "2i", 0.4103, 0.3017, 0.3436]], "relaxed_in": "r²SCAN+rVV10", "starting_structure": "a measured one from the Crystallography Open Database"}, "values": {"gap_slope_with_pressure_meV_per_GPa": null, "gap_slope_with_log_volume_eV": null, "least_direct_gap_slope_with_log_volume_eV": null, "hydrostatic_bulk_modulus_GPa": null}, "ground_state": {"method": "r²SCAN+rVV10", "program": "dft", "energy_above_hull_meV_per_atom": 56, "band_gap_eV": 5.66, "magnetic_order": "none"}, "notes_on_the_results": {"notes": ["Under pressure the structure rearranges, with atoms moving by up to 0.13 Å, so the numbers that follow may be far off, and don't count as results. With 2% less and more volume (steps of 0.02 in ln V), and the shape and atoms relaxed, the pressure changes by +0.28 and −0.24 GPa, which is a bulk modulus of 13.0 GPa. Each 1% of volume changes a by 0.14%, b by 0.08% and c by 0.20%, and the angles too. The r²SCAN+rVV10 gap changes by −9 meV when squeezed and by +11 meV when stretched, so dE/d ln V is 0.50 eV and dE/dP is −38.3 meV per GPa. The least direct gap changes by −10 meV when squeezed and by +5 meV when stretched, so its dE/d ln V is 0.37 eV and its dE/dP is −28.4 meV per GPa.", "The remaining notes are on the crystal's structure and ground state.", "The crystal's relaxation moved far from the starting structure.", "Its volume ends 7% smaller than in the measured structure from which it began."]}, "run_times": {"this_property": ["r²SCAN+rVV10 relaxation in a fixed cell, 11 runs (68 atoms, 72 k-points): from 44 s (4 steps) to 82 s (8 steps) on 16 vCPUs (AMD EPYC), summing to 12 min.", "r²SCAN+rVV10 single point with band energies, 3 runs (68 atoms, 18 k-points, bands at 56 k-points): 20 to 24 s each on 16 vCPUs (AMD EPYC), summing to 66 s.", "Together these used 3.5 vCPU-hours."]}}